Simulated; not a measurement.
{"formula": "Ca2Pd3O8", "space_group": "R-3m", "property": "large polarons", "method": {"name": "r²SCAN, by Fröhlich's model and Feynman's solution of it, from the band masses, the Born charges and the vibrations at Γ", "program": "dft", "known_error": "In our tests on six simple semiconductors and halides, the electrons' coupling lay within 20% of the value that follows from measurements in five (listed by Devreese, arXiv:cond-mat/0004497) and was half of it in CuCl (whose measured phonon we took from memory), and holes, edges of d or f bands and compounds of Pb, Bi or Po weren't tested."}, "notes": ["Masses are in electron masses, at the polar phonons' energy from each band edge, and α is the Fröhlich coupling. The model leaves out short-range forces, which can trap a carrier whatever its α.", "Here k is in the reciprocal vectors of the cell that is given.", "The remaining notes are on the crystal's structure and ground state.", "In our tests on compounds of Rh, Ir, Pd, Pt or Au with oxygen or a halogen, the gap in r²SCAN was typically 30 to 50% narrower than HSE06's, which may itself be too wide."], "caution": "Some of these results are doubtful; see the notes after them.", "structure": {"cell": {"a": 6.118, "c": 15.475}, "sites": [["Ca", "6c", 0, 0, 0.3531], ["Pd", "9d", 0.5, 0, 0.5], ["O", "6c", 0, 0, 0.103], ["O", "18h", 0.1499, 0.8501, 0.2375]], "relaxed_in": "r²SCAN", "starting_structure": "a guess, made by putting other elements into another crystal's structure, and relaxing or resizing it with learned potentials"}, "values": {"electron_frohlich_coupling": 1.32, "electron_polaron_binding_meV": 87, "electron_polaron_mass_m_e": 2.3, "hole_frohlich_coupling": 2.11, "hole_polaron_binding_meV": 142, "hole_polaron_mass_m_e": 8.7, "mean_longitudinal_polar_phonon_meV": 64}, "ground_state": {"method": "r²SCAN", "program": "dft", "energy_above_hull_meV_per_atom": 0, "magnetic_order": "none"}, "notes_on_the_results": {"notes": ["ε∞ is 6.23 and ε₀ is 10.6, and 1/ε∞ − 1/ε₀, as a mean over directions, is 0.0689. The longitudinal polar modes that screen most lie between 35 and 82 meV.", "Electrons, at a point near k = (0, 0.38, 0.07): the conductivity mass is 1.7, and α uses ⟨√m⟩² = 1.8. Summed over the polar modes, α is 1.32, and with a mean phonon of 65 meV the length √(ħ/2mω) is 5.8 Å. That is only a few atomic spacings, so the model's values are rough. The polaron is bound by 86.9 meV, and its mass is 2.3. With the band's anisotropy, the coupling adds to the polaron's mass, to first order, as α = 1.56 would in a round band. By direction and band, the masses run from about 0.88 to 5.6 or more, so one mass stands for them only roughly.", "Holes, at Γ: the conductivity mass is 5.3, and α uses ⟨√m⟩² = 4.7. Summed over the polar modes, α is 2.11, and with a mean phonon of 65 meV the length √(ħ/2mω) is 3.5 Å. The polaron is bound by 142 meV, and its mass is 8.7. With the band's anisotropy, the coupling adds to the polaron's mass, to first order, as α = 2.60 would in a round band. By direction and band, the masses run from about 2.3 to 8.2 or more, so one mass stands for them only roughly. So heavy a carrier, with so short a length, may really be a small polaron, which this model doesn't describe.", "Each band within 0.12 eV of an edge is calculated out to 0.4 Å⁻¹ from it, and interpolated smoothly between the calculated directions. The conductivity mass is from the carriers' mean squared speed in those bands, by Boltzmann's weights. Their kT is set to two fifths of the phonons' energy, so that a parabolic band's current would be carried at that energy.", "For the coupling and the range of masses, a band is taken as a parabola in each direction, which understates α and the polaron's mass where it flattens further out. Where it doesn't reach the phonons' energy, the parabola is fitted where it comes nearest to that, and is rough. In the coupling, a split-off band counts by its Boltzmann factor at 300 K, or is left out if it's over 0.04 eV away and flat in some direction. A polaron's mass is the conductivity mass times the factor that Feynman's whole solution gives for the ellipsoid that best fits its band.", "With so narrow a calculated gap, ε∞ and a light band's mass can be far off, and the polarons' values with them.", "The remaining notes are on the crystal's structure and ground state.", "Learned potentials relaxed some other structures of this formula and put them higher, and DFT didn't calculate them, so one may still be lower."]}, "run_times": {"this_property": ["r²SCAN DFPT Γ-point phonons, permittivity and Born charges with their ground state (13 atoms, 5×5×5 k-mesh, further k-points of its own for the field's response): 39 s on 16 vCPUs (Intel Xeon).", "r²SCAN single point with band energies (13 atoms, 4×4×4 k-mesh, bands at 197 k-points): 11 s on 16 vCPUs (Intel Xeon).", "r²SCAN single point with band energies, 2 runs (13 atoms, 4×4×4 k-mesh): 9 s (bands at 1 k-point) and 14 s (bands at 56 k-points) on 4 vCPUs (Intel Xeon).", "Together these used 15 vCPU-minutes."]}}